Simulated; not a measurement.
{"formula": "CoFeAlSe4", "space_group": "P4_122", "property": "refractive index and optical absorption", "method": {"name": "r²SCAN by independent particles, moved to HSE06's gap, without excitons, local fields, phonons or spin–orbit coupling", "program": "dft", "known_error": "In our test on pyrite, in which so large a shift was set by d levels, this method put the edge of absorption over 1 eV too high."}, "notes": ["HSE06 can open a false gap in a magnetic chalcogenide, pnictide or intermetallic compound of V, Cr, Fe, Co or Ni that is really a metal, or make a real gap far too wide: in one of our tests three times the measured one.", "The onsets share the error of HSE06's gap. In our tests on 44 magnetic insulators of 3d metals, HSE06 missed the measured gap, mostly an edge of absorption, by 0.7 eV on average, and was usually too wide.", "The remaining notes are on the crystal's structure and ground state.", "r²SCAN's large moments can open a gap in a chalcogenide or pnictide of Fe, Co or Ni that is really a metal, as FeSe is, though a real gap may also be over twice as wide.", "r²SCAN can choose the wrong magnetic order, or give one to a crystal that really has none."], "caution": "Some of these results are doubtful; see the notes after them.", "values": {"refractive_index_at_long_wavelengths": 3.21, "electronic_permittivity": 10.3, "refractive_index_at_589_nm": 3.51, "refractive_index_at_589_nm_by_polarisation": {"across c": 3.47, "along c": 3.63}, "birefringence_at_long_wavelengths": 0.082, "birefringence_at_589_nm": 0.521, "abbe_number": null, "onset_of_direct_absorption_at_1_per_μm_eV": 1.84, "onset_above_band_gap_eV": 0.06, "onset_of_direct_absorption_at_10_per_μm_eV": 1.91, "direct_absorption_at_589_nm_per_μm": 24, "efficiency_of_an_ideal_solar_cell_0.5_μm_thick_by_direct_absorption_percent": 25.2}, "structure": {"cell": {"a": 7.327, "c": 10.24}, "sites": [["Co", "4a", 0, 0.2436, 0], ["Fe", "4c", 0.2497, 0.2497, 0.375], ["Al", "4b", 0.5, 0.2419, 0], ["Se", "8d", 0.0178, 0.2363, 0.7647], ["Se", "8d", 0.2391, 0.4728, 0.997]], "relaxed_in": "r²SCAN", "starting_structure": "a calculated one from the Open Quantum Materials Database"}, "ground_state": {"method": "r²SCAN", "program": "dft", "energy_above_hull_meV_per_atom": 49, "magnetic_order": "antiferromagnetic"}, "notes_on_the_results": {"notes": ["The shift to HSE06's gap, of 1.34 eV, is probably set by d or f levels. It would then be false for the other transitions, and this spectrum far from the real one.", "Every transition is moved up by 1.34 eV, which makes the least direct gap 1.83 eV, as in HSE06. The band gap in HSE06 is 1.78 eV, and without phonons nothing is absorbed between the two.", "The transition across r²SCAN's least direct gap is weak: its Kane energy 2|p|²/m is 0.03 eV, as a mean over polarisations. That is summed over the 2 transitions within about 0.03 eV of the lowest. The first transition at that point whose mean Kane energy is 1 eV or more lies 1.95 eV higher. But absorption is strong just above that gap, so the transition across the least direct gap doesn't describe the edge.", "The polarisations' onsets lie close together: their spread, from where one reaches 1 per μm to where all do, is 0.05 eV.", "Up to 9 eV, the mean ε₂, smoothed by 0.1 eV, has peaks of 8.1 at 2.1 eV and 11 at 3.0 eV.", "Light of 589 nm lies above the direct gap, so the index there is the real part of a complex one, which we haven't tested and which can change fast with the wavelength. The mean index doesn't rise from 656 nm to 486, where it is 4.54 and 3.78, so it has no Abbe number.", "Sunlight (AM1.5G) offers 20.3 mA/cm² above the band gap of 1.78 eV, of which a film 500 nm thick on a mirror, with no reflection at its front, absorbs 18.6 by direct transitions. With only the radiative loss of a perfect absorber with that gap, a film's efficiency would be 25.2%. That is as uncertain as the absorption near the edge.", "The shift exceeds the gap that it corrects, so the strength of the absorption near the edge is uncertain. Where that absorption is strong, the index is uncertain too, even at long wavelengths. In a magnet one shift for all transitions is crude, and those within an ion's own shell, which colour many such crystals, are missing. Its magnetic order, with its orbitals, has less symmetry than the given structure, and so adds to any difference between polarisations. Domains, or warmth, would average that part out.", "The order of its spins splits polarisations that the given structure makes alike, so the spread of the onsets is unsure, and the birefringence may owe something to that order.", "If this gap lies between the filled and the empty d levels of Co, HSE06 may overstate it, since in pyrite it sets such levels over 1 eV farther apart than GW does (Zhang and Jiang, 2021, Front. Chem. 9, 747972). The onsets would then be too high, and the index too low."]}, "run_times": {"this_property": ["HSE06 single point with band energies (56 atoms, 4 k-points, bands at 3 k-points, spin-polarised): 6.3 min on 32 vCPUs (Intel Xeon).", "r²SCAN single point with independent-particle optics (56 atoms, 96 k-points, 691 bands, k·p interpolation between the k-points, spin-polarised): 18 min on 32 vCPUs (Intel Xeon).", "r²SCAN single point with independent-particle optics (56 atoms, 96 k-points, 1 k-point for the optics, 147 empty bands, spin-polarised): 62 min on 16 vCPUs (Intel Xeon).", "Together these used 30 vCPU-hours."]}}